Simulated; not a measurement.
{"formula": "Cu2O", "space_group": "Pn-3m", "property": "a dopant's or impurity's charge states, levels and formation energy", "of": {"defect": "Si on O's site"}, "series": ["Guests on O's site in Cu2O (Pn-3m)", "Si on O's site in different crystals"], "results": {"r²SCAN": {"method": {"name": "r²SCAN supercell at one k-point, searched from several starting structures in PBEsol, corrected for its size, and set against HSE06's band edges, with the energies of the states that are stable or nearly so from a larger supercell of 120 atoms", "program": "VASP 6.6.1 for the supercells and the alignment of the band edges, and our DFT code for the host's permittivities, gap in HSE06 and competing phases, with our own scripts for the search, the relaxations and the size correction", "known_error": "As it's run here, against 16 measured levels of s and p elements on a site (12 in Si or Ge), this method was 0.09 eV off on average, or 7% of the gap (34% at worst), where guessing mid-gap is 31% off. That passed our mark. It gave no value for 2 more. The tests of the method as it's run here weren't blind: the calculation, and our rules for which values count, were refined after results on those cases had been seen, though nothing was fitted to them. Formation energies were checked only for 8 interstitial 3d metals in Si, and were 0.43 eV (16%) from measured ones on average, and mostly too low.", "formation_energies": "They are VASP's, all raised by 0.10 eV, which is our DFT code's difference from it on single points at a charge of 0, each with its own elements. That is because VASP's PAW files here are lighter. At a charge of +2 the shifted energy still lies about 0.15 eV above our DFT code's."}, "values": {"host_band_gap_in_HSE06_eV": 2.03, "stable_charges": [2, 1, 0, -1, -2], "transition_levels": [{"charges": "+2/+1", "above_valence_band_eV": 0.22, "below_conduction_band_eV": 1.81}, {"charges": "+1/0", "above_valence_band_eV": 0.63, "below_conduction_band_eV": 1.41}, {"charges": "0/-1", "above_valence_band_eV": 1.55, "below_conduction_band_eV": 0.48}, {"charges": "-1/-2", "above_valence_band_eV": 1.79, "below_conduction_band_eV": 0.24}], "formation_energy_with_fermi_level_at_valence_band_top_eV": {"+2": 7.11, "+1": 7.33, "0": 7.96, "-1": 9.51, "-2": 11.3}, "formation_energy_with_fermi_level_in_mid_gap_eV": 7.96, "growth_for_these_energies": {"favours_the_defect": "most", "chemical_potentials_from_elements_at_0_K_eV": {"Si": -5.92, "O": -1.57}, "in_equilibrium_with": ["the phases into which the crystal would decompose, in its place", "elemental Cu", "solid CuO from the Materials Project", "solid SiO₂ from the Materials Project"]}, "unpaired_electrons": {"+2": 0, "+1": 1, "0": 0, "-1": 1, "-2": 0}}, "bader_charges": {"method": "Bader's partition of r²SCAN's density in our DFT code, on VASP's structures and spins, in units of e. They are usually much smaller than formal charges.", "by_the_cell's_charge": {"+2": {"guest": 0.44, "atom_that_it_replaces": -1.15, "nearest_neighbours": [{"element": "Cu", "count": 5, "mean_charge": 0.32, "in_the_perfect_crystal": 0.57}]}, "+1": {"guest": 0.31, "atom_that_it_replaces": -1.15, "nearest_neighbours": [{"element": "Cu", "count": 7, "mean_charge": 0.38, "in_the_perfect_crystal": 0.57}]}, "0": {"guest": 1.36, "atom_that_it_replaces": -1.15, "nearest_neighbours": [{"element": "O", "count": 1, "mean_charge": -1.46, "in_the_perfect_crystal": -1.15}]}, "−1": {"guest": 0.49, "atom_that_it_replaces": -1.15, "nearest_neighbours": [{"element": "Cu", "count": 7, "mean_charge": 0.24, "in_the_perfect_crystal": 0.57}]}, "−2": {"guest": 0.5, "atom_that_it_replaces": -1.15, "nearest_neighbours": [{"element": "Cu", "count": 7, "mean_charge": 0.18, "in_the_perfect_crystal": 0.57}]}}}, "second_code": {"method": "Our DFT code repeated the stable states in r²SCAN as single points on VASP's structures and spins, with its own PAW files and its own energies of the elements. It then searched each for a lower electronic state, with the spin free and the atoms held. The structures, the band edges, any change in a larger supercell and any hydrogen-like estimate are taken from the first calculation, so those aren't checked.", "levels_above_valence_band": {"(+2/+1)": {"VASP_eV": 0.22, "dft_eV": 0.29, "difference_as_percent_of_the_gap": 3.1}, "(+1/0)": {"VASP_eV": 0.63, "dft_eV": 0.71, "difference_as_percent_of_the_gap": 4.3}, "(0/−1)": {"VASP_eV": 1.55, "dft_eV": 1.43, "difference_as_percent_of_the_gap": -6.0}, "(−1/−2)": {"VASP_eV": 1.79, "dft_eV": 1.78, "difference_as_percent_of_the_gap": -0.5}}, "formation_energy_from_the_elements_in_mid_gap": {"VASP_eV": 3.5, "dft_eV": 3.61, "difference_as_percent": 2.9}, "search_by_charge": {"+2": "It found no state more than 0.05 eV lower.", "+1": "It found no state more than 0.05 eV lower.", "0": "It found no state more than 0.05 eV lower.", "−1": "It found no state more than 0.05 eV lower.", "−2": "It found no state more than 0.05 eV lower."}}, "g0w0": {"method": "Our DFT code ran G₀W₀ from r²SCAN, without spin–orbit coupling, on the host's own cell, with a k-mesh of 4×4×4, and on the defect's closed shells, with the supercell's 54 sites and one k-point. A closed shell's quasiparticle gives the level with the atoms held, and our own code corrects that for the cell's size, taking its charge as a point. VASP's energy of the relaxation that follows is added where an electron leaves, and subtracted where one arrives. A level that takes several electrons at once is the mean of its steps. These levels weren't converged in the cell's size or checked against measurements, and a d or f level can depend strongly on the functional from which G₀W₀ starts.", "host's_gap_eV": 1.7, "levels": {"(+2/+1)": {"r²SCAN's_level_as_percent_of_HSE06's_gap": 11, "G₀W₀'s_level_above_its_valence_band_eV": -0.28, "as_percent_of_its_gap": -16, "steps": [{"from_charge": 2, "to_charge": 1, "G₀W₀'s_level_with_the_atoms_held_eV": -0.04, "r²SCAN's_relaxation_energy_eV": 0.17, "further_fall_to_the_orientation_as_found_eV": 0.08, "note": "That relaxation is to the final state as relaxed again from its copy nearest the initial structure. The further fall is probably an artefact of this supercell and its k-point. It enters the level as a relaxation does, since the larger supercell's change counts from the orientation as found."}]}, "(+1/0)": {"r²SCAN's_level_as_percent_of_HSE06's_gap": 31, "G₀W₀'s_level_above_its_valence_band_eV": 0.29, "as_percent_of_its_gap": 17, "steps": [{"from_charge": 0, "to_charge": 1, "G₀W₀'s_level_with_the_atoms_held_eV": 0.32, "r²SCAN's_relaxation_energy_eV": 0.08, "doubt": "Relaxed from its copy nearest the initial structure, the final state lies 0.08 eV higher in this supercell, so the relaxation energy is unsure by at least that difference.", "change_in_a_larger_supercell_eV": -0.12}]}, "(0/−1)": {"r²SCAN's_level_as_percent_of_HSE06's_gap": 76, "G₀W₀'s_level_above_its_valence_band_eV": 1.23, "as_percent_of_its_gap": 72, "steps": [{"from_charge": 0, "to_charge": -1, "G₀W₀'s_level_with_the_atoms_held_eV": 1.42, "r²SCAN's_relaxation_energy_eV": 0.26, "change_in_a_larger_supercell_eV": 0.07}]}, "(−1/−2)": {"r²SCAN's_level_as_percent_of_HSE06's_gap": 88, "G₀W₀'s_level_above_its_valence_band_eV": 1.52, "as_percent_of_its_gap": 89, "steps": [{"from_charge": -2, "to_charge": -1, "G₀W₀'s_level_with_the_atoms_held_eV": 1.32, "r²SCAN's_relaxation_energy_eV": 0.17, "change_in_a_larger_supercell_eV": 0.03}]}}}}, "HSE06": {"method": {"name": "HSE06 supercell at one k-point, with the atoms relaxed from where r²SCAN left them after a search in PBEsol, and also from where the other hybrid did, and corrected for its size, with r²SCAN's changes of energy in a larger supercell of 120 atoms", "program": "Our DFT code, after the semilocal runs in VASP 6.6.1, with our own scripts for the search, the relaxations and the size correction", "known_error": "As it's run here, against 18 measured levels of s and p elements on a site (13 in Si or Ge), this method was 0.08 eV off on average, or 9% of the gap (36% at worst), and mostly too high, where guessing mid-gap is 32% off. That passed our mark. The tests of the method as it's run here weren't blind: the calculation, and our rules for which values count, were refined after results on those cases had been seen, though nothing was fitted to them."}, "values": {"host_band_gap_eV": 2.03, "stable_charges": [1, 0, -1, -2], "transition_levels": [{"charges": "+1/0", "above_valence_band_eV": 0.61, "below_conduction_band_eV": 1.42}, {"charges": "0/-1", "above_valence_band_eV": 0.93, "below_conduction_band_eV": 1.1}, {"charges": "-1/-2", "above_valence_band_eV": 1.56, "below_conduction_band_eV": 0.48}], "capture_of_a_carrier": {"charge_before": 0, "captures": "electron", "zero_phonon_line_eV": 1.1, "relaxation_energy_eV": 0.77, "mean_phonon_energy_meV": null, "huang_rhys_factor": null, "classical_barrier_to_nonradiative_capture_eV": null, "emission_peak_if_radiative_eV": null, "emission_width_at_300_K_eV": null}}}, "DD-RSH-CAM": {"method": {"name": "DD-RSH-CAM supercell at one k-point, with the atoms relaxed from where r²SCAN left them after a search in PBEsol, and also from where the other hybrid did, and corrected for its size, with r²SCAN's changes of energy in a larger supercell of 120 atoms", "program": "Our DFT code, after the semilocal runs in VASP 6.6.1, with our own scripts for the search, the relaxations and the size correction", "known_error": "As it's run here, against 16 measured levels of s and p elements on a site (13 in Si or Ge), this method was 0.10 eV off on average, or 10% of the gap (42% at worst), and mostly too high, where guessing mid-gap is 31% off. That passed our mark. It gave no value for 2 more. The tests of the method as it's run here weren't blind: the calculation, and our rules for which values count, were refined after results on those cases had been seen, though nothing was fitted to them."}, "values": {"host_band_gap_eV": 2.34, "stable_charges": null, "transition_levels": [{"charges": "+1/-1", "above_valence_band_eV": null, "below_conduction_band_eV": null}, {"charges": "-1/-2", "above_valence_band_eV": null, "below_conduction_band_eV": null}]}}}, "agreement": "The functionals r²SCAN and HSE06 agree that this defect can turn positive (a donor level) or negative (an acceptor level), but not on its charges: in r²SCAN it is stable at a charge of +2, +1, 0, −1 and −2; in HSE06 at +1, 0, −1 and −2. A level counts here however deep it is, and needn't dope the crystal. The defect has no settled list of charges in DD-RSH-CAM. Of the levels that can be compared, (0/−1) differs most: r²SCAN and HSE06 put it 76% and 46% of the way up their gaps, and differ by 30% of the gap. Levels that aren't settled in DD-RSH-CAM are left out of this comparison, and may differ more. These results aren't independent: the hybrids start from r²SCAN's structures and spins, or from each other's, and try no other charge, and r²SCAN takes HSE06's band edges.", "formation_energy_from_the_elements_in_mid_gap": {"about": "The guest comes from its element at 0 K, and any atom that it replaces returns to its own, so no compound limits their chemical potentials. The Fermi level is in the middle of HSE06's gap, and each method has its own lowest charge there. The elements have r²SCAN's structures and magnetic orders in each method, but for weak moments and moves worth under 0.05 eV, and any change that r²SCAN found in a larger supercell is added in each. Unless it's noted otherwise, the r²SCAN and rev-vdW-DF2 values are VASP's, shifted by our DFT code's difference from it on single points in r²SCAN. The HSE06 value comes from the same code and supercells as its levels, with no dispersion forces. The rev-vdW-DF2 value comes from single points in VASP on r²SCAN's structures and spins, at each charge within 0.5 eV of the lowest in r²SCAN. HSE06's and rev-vdW-DF2's formation energies haven't been checked against measurements. The charge in mid-gap is 0 in r²SCAN, −1 in HSE06, 0 in rev-vdW-DF2.", "r²SCAN": {"program": "VASP, shifted towards our DFT code", "charge": 0, "energy_eV": 3.61}, "HSE06": {"program": "our DFT code", "charge": -1, "energy_eV": 4.56, "by_charge_with_fermi_level_at_valence_band_top_eV": {"+1": 4.04, "0": 4.65, "−1": 5.58, "−2": 7.14}}, "rev-vdW-DF2": {"program": "VASP, shifted towards our DFT code", "charge": 0, "energy_eV": 3.39}, "agreement": {"on_the_sign": "they agree", "spread_eV": 1.17, "spread_as_percent_of_the_mean_size": 30}}, "explaining_quantities": {"about": "These are for the first supercell, and the charges that came out stable, except those whose energy is only an estimate. Each functional relaxes from the last one's structure, and stops once it's predicted to gain under 8 meV more (16 in r²SCAN, after its first step), so distances may be a few hundredths of an Å off its own minimum, or still the last one's. One k-point can split bonds that should be equal, by as much as 6% for a soft centre in a narrow gap, and so a splitting of that size doesn't show a real distortion. A guest's move off its site may be false too. Orbitals are Kohn–Sham ones at the supercell's one k-point, which misses the band edges, and count from that functional's own valence-band top with no correction for the cell's charge, so they aren't transition levels. The nearest atoms needn't all be bonded.", "host_band_edges_on_r²SCAN's_structure_with_the_mean_potentials_aligned": {"r²SCAN": {"valence_band_top_eV": 0.0, "conduction_band_bottom_eV": 0.79}, "HSE06": {"valence_band_top_eV": -0.82, "conduction_band_bottom_eV": 1.21}}, "host_static_permittivity_in_r²SCAN_principal_values": [9.2, 9.2, 9.2], "r²SCAN": {"moments_and_shares": "within VASP's atomic spheres", "nearest_atoms_of_the_replaced_atom_Å": {"Cu": [1.84, 1.84, 1.84, 1.84]}, "by_charge": {"+2": {"nearest_atoms_Å": {"Cu": [2.14, 2.28, 2.29, 2.38, 2.57, 2.62]}, "guest_off_its_site_Å": 0.99, "largest_move_of_a_host_atom_Å": 1.03, "the_cell's_moment_μB": 0, "highest_filled_orbital": {"eV": -0.22, "percent_on_the_guest": 0}, "lowest_empty_orbital": {"eV": 0.12, "percent_on_the_guest": 8}}, "+1": {"nearest_atoms_Å": {"Cu": [2.19, 2.28, 2.31, 2.36, 2.39, 2.53, 2.6]}, "guest_off_its_site_Å": 1.12, "largest_move_of_a_host_atom_Å": 0.84, "the_cell's_moment_μB": 1, "moment_on_the_guest_μB": 0.07, "highest_filled_orbital": {"eV": -0.1, "percent_on_the_guest": 6}, "lowest_empty_orbital": {"eV": 0.21, "percent_on_the_guest": 6}}, "0": {"nearest_atoms_Å": {"O": [1.6], "Cu": [2.23, 2.23, 2.24]}, "guest_off_its_site_Å": 0.6, "largest_move_of_a_host_atom_Å": 2.07, "the_cell's_moment_μB": 0, "highest_filled_orbital": {"eV": 0.02, "percent_on_the_guest": 1}, "lowest_empty_orbital": {"eV": 0.71, "percent_on_the_guest": 7}}, "-1": {"nearest_atoms_Å": {"Cu": [2.19, 2.21, 2.23, 2.24, 2.34, 2.37, 2.39]}, "guest_off_its_site_Å": 0.44, "largest_move_of_a_host_atom_Å": 1.02, "the_cell's_moment_μB": 1, "moment_on_the_guest_μB": 0.06, "highest_filled_orbital": {"eV": 0.28, "percent_on_the_guest": 5}, "lowest_empty_orbital": {"eV": 0.51, "percent_on_the_guest": 5}}, "-2": {"nearest_atoms_Å": {"Cu": [2.19, 2.22, 2.24, 2.25, 2.35, 2.37, 2.38]}, "guest_off_its_site_Å": 0.27, "largest_move_of_a_host_atom_Å": 1.2, "the_cell's_moment_μB": 0, "highest_filled_orbital": {"eV": 0.29, "percent_on_the_guest": 4}, "lowest_empty_orbital": {"eV": 1.35, "percent_on_the_guest": 2}}}}, "HSE06": {"moments_and_shares": "Hirshfeld's and Voronoi's, in our DFT code", "nearest_atoms_of_the_replaced_atom_Å": {"Cu": [1.84, 1.84, 1.84, 1.84]}, "by_charge": {"+1": {"nearest_atoms_Å": {"Cu": [2.18, 2.26, 2.3, 2.37, 2.46, 2.5, 2.61]}, "guest_off_its_site_Å": 1.1, "largest_move_of_a_host_atom_Å": 0.81, "the_cell's_moment_μB": 1, "moment_on_the_guest_μB": 0.11, "highest_filled_orbital": {"eV": 0.02, "percent_on_the_guest": 12}, "lowest_empty_orbital": {"eV": 1.14, "percent_on_the_guest": 22}}, "0": {"nearest_atoms_Å": {"O": [1.58], "Cu": [2.23, 2.24, 2.24]}, "guest_off_its_site_Å": 0.5, "largest_move_of_a_host_atom_Å": 2.2, "the_cell's_moment_μB": 0, "highest_filled_orbital": {"eV": 0.18, "percent_on_the_guest": 3}, "lowest_empty_orbital": {"eV": 1.6, "percent_on_the_guest": 19}}, "-1": {"nearest_atoms_Å": {"Cu": [2.19, 2.21, 2.22, 2.26, 2.38, 2.45, 2.45]}, "guest_off_its_site_Å": 0.5, "largest_move_of_a_host_atom_Å": 0.85, "the_cell's_moment_μB": 1, "moment_on_the_guest_μB": 0.14, "highest_filled_orbital": {"eV": 0.47, "percent_on_the_guest": 13}, "lowest_empty_orbital": {"eV": 1.36, "percent_on_the_guest": 12}}, "-2": {"nearest_atoms_Å": {"Cu": [2.21, 2.22, 2.22, 2.22, 2.42, 2.42, 2.46]}, "guest_off_its_site_Å": 0.3, "largest_move_of_a_host_atom_Å": 1.11, "the_cell's_moment_μB": 0, "highest_filled_orbital": {"eV": 0.51, "percent_on_the_guest": 10}, "lowest_empty_orbital": {"eV": 2.63, "percent_on_the_guest": 2}}}}, "DD-RSH-CAM": {"moments_and_shares": "Hirshfeld's and Voronoi's, in our DFT code", "nearest_atoms_of_the_replaced_atom_Å": {"Cu": [1.84, 1.84, 1.84, 1.84]}, "by_charge": {"+1": {"is_settled": false, "nearest_atoms_Å": {"Cu": [2.22, 2.27, 2.3, 2.39, 2.53, 2.56, 2.58, 2.64]}, "guest_off_its_site_Å": 1.13, "largest_move_of_a_host_atom_Å": 0.91, "the_cell's_moment_μB": 1, "moment_on_the_guest_μB": 0.03, "highest_filled_orbital": {"eV": 0.82, "percent_on_the_guest": 9}, "lowest_empty_orbital": {"eV": 2.59, "percent_on_the_guest": 9}}, "-1": {"is_settled": false, "nearest_atoms_Å": {"Cu": [2.19, 2.2, 2.23, 2.26, 2.45, 2.63]}, "guest_off_its_site_Å": 0.55, "largest_move_of_a_host_atom_Å": 1.06, "the_cell's_moment_μB": 1, "moment_on_the_guest_μB": 0.09, "highest_filled_orbital": {"eV": 0.76, "percent_on_the_guest": 10}, "lowest_empty_orbital": {"eV": 2.67, "percent_on_the_guest": 11}}, "-2": {"is_settled": false, "nearest_atoms_Å": {"Cu": [2.21, 2.22, 2.24, 2.25, 2.49, 2.49, 2.51]}, "guest_off_its_site_Å": 0.34, "largest_move_of_a_host_atom_Å": 1.04, "the_cell's_moment_μB": 0, "highest_filled_orbital": {"eV": 0.68, "percent_on_the_guest": 12}, "lowest_empty_orbital": {"eV": 3.09, "percent_on_the_guest": 2}}}}}, "structure": {"host": {"relaxed_in": "r²SCAN", "relaxed_by": "our DFT code", "origin_choice": 2, "cell": {"a": 4.247}, "sites": [["Cu", "4b", 0, 0, 0], ["O", "2a", 0.25, 0.25, 0.25]], "starting_structure": "a measured one from the Crystallography Open Database"}, "defect_in_r²SCAN": {"supercell_vectors_Å": [[0.0, -4.247, -8.493], [-8.493, 0.0, 4.247], [-4.247, 8.493, 0.0]], "the_16_nearest_atoms_from_the_guest_by_charge_Å": {"+2": [["Cu", -0.68, 0.29, 2.01], ["Cu", 1.85, -0.16, -1.32], ["Cu", 0.1, -1.87, -1.32], ["Cu", 1.6, -1.66, 0.6], ["Cu", -0.35, 2.29, -1.1], ["Cu", -2.35, 0.24, -1.12], ["O", -1.39, 1.31, -2.28], ["Cu", 1.58, 2.43, 1.08], ["Cu", -2.42, -1.77, 1.08], ["Cu", -0.24, 0.23, -3.24], ["O", 0.51, 3.49, 0.01], ["O", -3.48, -0.72, -0.02], ["O", -1.88, 1.69, 2.5], ["Cu", 1.62, 0.3, 3.18], ["Cu", 3.55, 0.27, 1.05], ["O", 2.74, 1.31, -2.14]], "+1": [["Cu", -0.53, -2.12, 0.0], ["Cu", 1.97, 1.06, 0.45], ["Cu", 0.12, 0.94, 2.11], ["Cu", 1.25, -1.26, 1.55], ["Cu", -0.1, 2.39, 0.06], ["Cu", -0.54, 0.99, -2.27], ["Cu", -2.42, 0.95, -0.17], ["Cu", 1.51, -1.23, -2.17], ["O", -1.59, 2.19, -1.28], ["O", 0.5, -0.16, -3.3], ["Cu", -2.45, -1.4, 1.95], ["O", -1.85, -2.67, -1.28], ["O", -3.37, -0.15, 0.97], ["O", 2.87, 1.8, -1.1], ["O", 2.61, -2.37, -1.22], ["O", -1.38, 1.7, 3.07]], "0": [["O", -1.59, -0.11, -0.06], ["Cu", 0.01, -1.21, -1.87], ["Cu", 1.51, 0.68, -1.5], ["Cu", 0.06, 1.3, 1.82], ["Cu", 1.52, -0.6, 1.52], ["Cu", -0.45, 3.04, -0.95], ["O", -1.62, 2.01, -1.94], ["Cu", -0.67, -3.02, 1.17], ["Cu", -3.01, 1.16, -0.77], ["Cu", -0.52, 1.07, -3.14], ["Cu", -3.1, -0.73, 1.09], ["Cu", -0.55, -1.04, 3.17], ["O", -1.84, -1.95, 2.15], ["O", -1.57, 2.25, 2.19], ["O", -1.53, -2.25, -2.31], ["Cu", 1.59, -3.18, -1.03]], "-1": [["Cu", -1.7, 1.13, 0.79], ["Cu", 1.25, -1.65, 0.77], ["Cu", 0.83, 0.9, -1.87], ["Cu", -0.8, -0.89, -1.9], ["Cu", -0.65, -0.81, 2.1], ["Cu", 2.26, 0.59, 0.43], ["Cu", 0.45, 2.31, 0.42], ["Cu", 1.04, 1.15, 2.87], ["Cu", -1.15, -3.05, 0.69], ["O", 2.03, 2.14, 1.65], ["Cu", -3.27, -1.08, 0.78], ["O", -2.18, -2.08, 1.89], ["Cu", 1.07, -3.09, -1.53], ["Cu", 3.23, -1.1, -1.31], ["Cu", -1.12, 3.09, -1.61], ["Cu", -3.26, 1.0, -1.5]], "-2": [["Cu", -0.95, -1.23, -1.54], ["Cu", -0.95, 1.4, 1.44], ["Cu", 1.87, -0.86, 0.88], ["Cu", 1.83, 0.95, -0.89], ["Cu", -0.32, 2.19, -0.79], ["Cu", -2.17, -0.74, 0.62], ["Cu", -0.25, -0.84, 2.22], ["Cu", -1.05, -3.06, 1.07], ["Cu", 1.15, -2.96, -1.26], ["Cu", -2.99, 1.19, -1.2], ["Cu", 1.33, 1.05, 3.05], ["Cu", -0.91, 1.15, -3.17], ["Cu", 1.31, 3.17, 0.91], ["O", -1.98, -1.97, 2.23], ["Cu", 1.3, -1.05, -3.17], ["O", -1.86, 2.34, -2.11]]}}}, "notes": {"on all the methods": ["Charges from +2 to −2 were calculated, in a supercell of 54 atoms whose images lie 9.5 Å apart. There, at one mean-value k-point, away from Γ, VASP relaxed 95 defect structures with PBEsol, and then, with r²SCAN, the best at each charge that the defect held. A relaxation stops, often at its first step in the second functional, once it is predicted to gain under 4 meV more in the first or 8 meV in the second (16 after its first step), and that gain is counted. One that runs out of steps may have up to 50 meV left. The size correction (after Kumagai and Oba) uses a static permittivity of 9.2. Of the structures in PBEsol, 60 began from random distortions, at charges of +2, +1, 0, −1 and −2, and twelve of these came to no usable end. Where PBEsol left other forms near the best there, the lowest few were relaxed in r²SCAN too. Last, five in PBEsol began from the best structure of a nearby charge. That stage, with its finds carried to nearby charges, lowered the first supercell's own state by 0.17 eV at +2, 0.15 eV at +1 and 0.10 eV at −2. Since the first supercell's size can decide between close structures, five more of them, at charges of +2, +1, −1 and −2, were relaxed in r²SCAN in a larger one too. No clearly lower state came of that.", "Only the nearest neighbours are listed, so longer bonds may be left out.", "Every value leaves out spin–orbit coupling, which in r²SCAN narrows the host's gap by 0.09 eV (11%).", "The host was relaxed with its symmetry kept. On a coarser k-mesh that both codes took, VASP's gap with the supercell's PAW files differs from our DFT code's in HSE06 by +0.007 eV (+0.4%), and in DD-RSH-CAM by +0.018 eV (+0.8%).", "DD-RSH-CAM's share of exact exchange comes from the electronic permittivity in r²SCAN, and wasn't made self-consistent. Fitted to the screening in the random-phase approximation on r²SCAN's bands, its inverse range is 1.37 Å⁻¹.", "The search can still miss a lower structure. In 91 settled defects of a random sample, twelve further random starting structures at each charge that they held lowered the least energy at some Fermi level by over 0.1 eV in 11, in r²SCAN's first supercell. The median of those falls was 0.4 eV (17% of the gap), and the largest 1.9 eV. Counting unstable charges too, 27 of 424 states fell by over 0.1 eV. This record's values include no such further random structures.", "At a charge of +2, +1 and −2, the stage with random starts replaced the search's earlier state, for a gain of under 0.5 eV. That earlier state may not have gone on to any larger supercell or hybrid, where it could be the lower. ", "To scale any error here, 0.1 eV is 4.9% of this crystal's gap in HSE06. The tests and other runs of ours that the methods' notes cite mostly used earlier builds of the programs."], "on r²SCAN": ["Aligned by the mean electrostatic potential, HSE06's valence-band top lies 0.82 eV below r²SCAN's, and its conduction-band bottom 0.42 eV above r²SCAN's, whose gap is 0.79 eV with the supercell's settings. Unless it is said below, a deep level stays put while those edges move, so its depth changes by that edge's shift.", "With r²SCAN, VASP also relaxed the states that are stable or nearly so in a larger supercell, of 120 atoms whose images lie 12.7 Å apart, and corrected them likewise. That changed their energies by +0.06 eV at +2, +0.06 eV at +1, −0.06 eV at 0, +0.02 eV at −1 and +0.05 eV at −2. The results include those changes, while the structures and the relaxation that follows a capture are the first cell's. Any other charge takes the change of the nearest one that was repeated. Counting from the valence-band top, the first cell alone gave (+2/+1) at 0.22 eV; (+1/0) at 0.74 eV; (0/−1) at 1.48 eV; (−1/−2) at 1.76 eV. A still larger cell might move (+1/0) by up to as much again, either way.", "At a charge of −2, it has 7 Cu at 2.19 to 2.38 Å, where O had 4 Cu at 1.84 Å, and lies 0.3 Å off the site, and 2 Cu atoms have moved 1.1 to 1.2 Å towards the defect's site. At a charge of −1, with one unpaired electron and 49% of the atoms' spin on four Cu, one O and one Si, it has 7 Cu at 2.19 to 2.39 Å, where O had 4 Cu at 1.84 Å, and lies 0.4 Å off the site, and 3 Cu atoms have moved 0.9 to 1.0 Å towards the defect's site. At a charge of 0, it has 1 O at 1.60 Å, where O had 4 Cu at 1.84 Å (of which 4 Cu are now 2.24 Å away), and lies 0.6 Å off the site, and one O atom has moved 2.1 Å towards the defect's site. At a charge of +1, with one unpaired electron, it has 7 Cu at 2.19 to 2.60 Å, where O had 4 Cu at 1.84 Å, and lies 1.1 Å off the site, and 4 Cu atoms have moved 0.6 to 0.8 Å off their sites. At a charge of +2, it has 5 Cu at 2.14 to 2.57 Å, where O had 4 Cu at 1.84 Å, and lies 1.0 Å off the site, and one Cu atom has moved 1.0 Å away from the defect's site.", "These energies put the crystal 34 meV per atom above its competing phases of other formulas, so it is taken as level with them, which narrows the chemical potentials' range or fixes them.", "At a charge of +1 the defect can capture an electron from the conduction-band bottom, which frees 1.41 eV. Its luminescence isn't settled, since too much of its relaxation depends on how the final state lies in the supercell. The atoms then rearrange, by 17.4 amu^½ Å in mass-weighted distance. An atom moves by 1.5 Å or more, even to the nearest copy of the final structure. Any error in HSE06's gap passes into these energies. The two charges' structures weren't found in matching places and orientations, and copies that are alike in the crystal can differ in energy in this supercell at its one k-point. So the final state was relaxed again from its copy nearest the initial structure, and ended 0.08 eV lower.", "At a charge of −2 at least one starting structure didn't settle, or moved atoms too far out for this cell, and is left out. That near the valence-band top, and at so high a charge, (+2/+1) may not lie in the gap at all, given the error of the correction for the cell's size. That near the conduction-band bottom, and at so high a charge, (−1/−2) may not lie in the gap at all, given the error of the correction for the cell's size.", "O₂ is taken as no richer than at 1000 K and 1 bar, and all else is at 0 K.", "The level (+2/+1) lies inside r²SCAN's own valence band, and would leave the gap if it moved with that edge to HSE06's. The level (+1/0) lies inside r²SCAN's own valence band, and would leave the gap if it moved with that edge to HSE06's. The level (−1/−2) lies inside r²SCAN's own conduction band, and would leave the gap if it moved with that edge to HSE06's. The charge −1 is stable by only 0.12 eV, which is within this method's error, so it may not be stable at all.", "The chemical potentials rest on energies at 0 K in r²SCAN, by our DFT code, of the elements, the host and any competing phases, each relaxed within its symmetry and searched for lower magnetic states in small cells. Those phases were picked from lists of known and predicted crystals by earlier calculations and learned potentials' estimates, so one may have been missed. Unmeasured cells that seem to be only the host with a little of the guest weren't counted.", "Between the charges −1 and −2 this Si's Bader charge changes by only 0.01 e, so the carriers that make that difference probably lie mostly on the host's atoms."], "on HSE06": ["Our DFT code then relaxed the perfect cell and six of the defect's structures in HSE06, on the same lattice. The perfect cell's atoms moved by up to 0.01 Å, which gained 0.01 eV, and the defect's structures were given the same moves beforehand. The valence-band top is the perfect cell's highest level, moved by HSE06's step from its k-point to the true top, and the gap of 2.0 eV is HSE06's by our DFT code.", "At each structure's end our DFT code searched for a lower electronic state, with the net spin free. The atoms were held in that search, so it can miss a state that is lower only once they have moved. For the states that count it found none more than 0.03 eV lower.", "At a charge of −1 the defect was also relaxed from the structure and spin that it has in DD-RSH-CAM, which gave no clearly lower state that it holds tightly.", "With r²SCAN, VASP also relaxed the states that are stable or nearly so in a larger supercell, of 120 atoms whose images lie 12.7 Å apart, and corrected them likewise. That changed their energies by +0.06 eV at +2, +0.06 eV at +1, −0.06 eV at 0, +0.02 eV at −1 and +0.05 eV at −2. HSE06 wasn't run in that cell, and its energies at those charges are given the same changes. A still larger cell might move a level by up to as much again, either way. Any other charge takes the change of the nearest one that was repeated.", "As the Fermi level rises through the gap, the defect's charge goes from +1 to 0, then −1, then −2. (+1/0) lies 0.61 eV above the valence-band top and 1.42 eV below the conduction-band bottom. (0/−1) lies 0.93 eV above the valence-band top and 1.10 eV below the conduction-band bottom. (−1/−2) lies 1.56 eV above the valence-band top and 0.48 eV below the conduction-band bottom.", "Counting from the valence-band top, the study from r²SCAN's energies, in the same gap, has (+2/+1) at 0.22 eV; (+1/0) at 0.63 eV; (0/−1) at 1.55 eV; (−1/−2) at 1.79 eV.", "At a charge of −2, it has 7 Cu at 2.21 to 2.46 Å, where O had 4 Cu at 1.84 Å, and lies 0.3 Å off the site, and 2 Cu atoms have moved 1.0 to 1.1 Å towards the defect's site. At a charge of −1, with one unpaired electron and 60% of the atoms' spin on one Si, four Cu and one O, it has 7 Cu at 2.19 to 2.45 Å, where O had 4 Cu at 1.84 Å, and lies 0.5 Å off the site, and 3 Cu atoms have moved 0.8 Å towards the defect's site. At a charge of 0, it has 1 O at 1.58 Å, where O had 4 Cu at 1.84 Å (of which 4 Cu are now 2.24 Å away), and lies 0.5 Å off the site, and one O atom has moved 2.2 Å towards the defect's site. At a charge of +1, with one unpaired electron and 40% of the atoms' spin on two Cu, it has 7 Cu at 2.18 to 2.61 Å, where O had 4 Cu at 1.84 Å, and lies 1.1 Å off the site, and 3 Cu atoms have moved 0.6 to 0.8 Å off their sites.", "At a charge of +2 it can rearrange, but the best such structure that was found misses being stable by 0.09 eV where it comes nearest: it has 5 Cu at 2.13 to 2.59 Å, where O had 4 Cu at 1.84 Å, and lies 1.0 Å off the site, and one Cu atom has moved 1.0 Å away from the defect's site.", "The defect's own relaxation in HSE06 gained 0.07 eV at +2, 0.08 eV at +1, 0.16 eV at 0, 0.14 eV at −1 and 0.22 eV at −2.", "At a charge of 0 the defect can capture an electron from the conduction-band bottom, which frees 1.10 eV. The atoms then rearrange, by 22.4 amu^½ Å in mass-weighted distance, and give 0.77 eV to phonons, so the emission peaks at 0.33 eV. Of that relaxation, 0.06 eV is the correction for the cell's size, mostly for the ions' polarisation beyond it. The motion and its forces are only those within the cell. An atom moves by 1.5 Å or more, even to the nearest copy of the final structure. Any error in HSE06's gap passes into these energies. So this capture's relaxation probably includes a step from one well to another, which one pair of parabolas doesn't describe, and no phonon energy, Huang–Rhys factor, barrier or width is given. By these energies so much of what the capture frees goes to phonons that it would hardly give light, so its peak is only for information. This hybrid's light, as it's calculated here, wasn't checked against measurement.", "At a charge of −2 at least one starting structure didn't settle, or moved atoms too far out for this cell, and is left out."], "on DD-RSH-CAM": ["Our DFT code then relaxed the perfect cell and eight of the defect's structures in DD-RSH-CAM, on the same lattice. The perfect cell's atoms moved by up to 0.01 Å, which gained 0.01 eV, and the defect's structures were given the same moves beforehand. The valence-band top is the perfect cell's highest level, moved by DD-RSH-CAM's step from its k-point to the true top, and the gap of 2.3 eV is DD-RSH-CAM's by our DFT code. DD-RSH-CAM's share of exact exchange falls from 100% at short range to 12% at long range, which is the inverse of the crystal's electronic permittivity, and is half way between at 0.3 Å. In our tests DD-RSH-CAM gives Cu₂O its measured gap, but makes those of CuCl, CuBr and CuI 0.5 to 0.8 eV too wide.", "At a charge of 0 only a state without a net spin counts, between two states that have spin. So a lower state there may have been missed, and the level that skips it isn't settled.", "At each structure's end our DFT code searched for a lower electronic state, with the net spin held, since that search didn't finish in the perfect cell. The atoms were held in that search, so it can miss a state that is lower only once they have moved. For the states that count it found none more than 0.03 eV lower.", "At a charge of +1 the defect was also relaxed from the structure and spin that it has in HSE06, which gave no clearly lower state that it holds tightly. At a charge of 0 the defect was also relaxed from the structure and spin that it has in HSE06, which gave no clearly lower state that it holds tightly. At a charge of −1 the defect was also relaxed from the structure and spin that it has in HSE06, which gave no clearly lower state that it holds tightly.", "With r²SCAN, VASP also relaxed the states that are stable or nearly so in a larger supercell, of 120 atoms whose images lie 12.7 Å apart, and corrected them likewise. That changed their energies by +0.06 eV at +2, +0.06 eV at +1, −0.06 eV at 0, +0.02 eV at −1 and +0.05 eV at −2. DD-RSH-CAM wasn't run in that cell, and its energies at those charges are given the same changes. A still larger cell might move a level by up to as much again, either way. Any other charge takes the change of the nearest one that was repeated.", "As the Fermi level rises through the gap, the defect's charge seems to go from +1 to −1, then −2. (+1/−1) isn't settled, and came out 1.66 eV above the valence-band top and 0.68 eV below the conduction-band bottom. It takes more than one electron at once (negative U), and there the charge 0 lies 0.52 eV higher. (−1/−2) isn't settled, and came out 2.28 eV above the valence-band top and 0.07 eV below the conduction-band bottom.", "Counting from the valence-band top, the study from r²SCAN's energies, in HSE06's gap of 2.0 eV, has (+2/+1) at 0.22 eV; (+1/0) at 0.63 eV; (0/−1) at 1.55 eV; (−1/−2) at 1.79 eV. That puts (+2/+1) 1.81 eV, (+1/0) 1.41 eV, (0/−1) 0.48 eV and (−1/−2) 0.24 eV below HSE06's conduction-band bottom.", "At a charge of −2, it has 7 Cu at 2.21 to 2.51 Å, where O had 4 Cu at 1.84 Å, and lies 0.3 Å off the site, and 2 Cu atoms have moved 0.9 to 1.0 Å towards the defect's site. At a charge of −1, with one unpaired electron, it has 6 Cu at 2.19 to 2.63 Å, where O had 4 Cu at 1.84 Å, and lies 0.5 Å off the site, and one Cu atom has moved 1.1 Å towards the defect's site. At a charge of +1, with one unpaired electron and 31% of the atoms' spin on four Cu, it has 8 Cu at 2.22 to 2.64 Å, where O had 4 Cu at 1.84 Å, and lies 1.1 Å off the site, and one Cu atom has moved 0.9 Å away from the defect's site.", "At a charge of 0 it can rearrange, but the best such structure that was found misses being stable by 0.52 eV where it comes nearest: it has 1 O at 1.60 Å, where O had 4 Cu at 1.84 Å (of which 4 Cu are now 2.18 to 2.52 Å away), and lies 0.4 Å off the site, and one O atom has moved 2.8 Å towards the defect's site.", "The defect's own relaxation in DD-RSH-CAM gained 0.21 eV at +2, 0.41 eV at +1, 0.71 eV at 0, 0.70 eV at −1 and 0.46 eV at −2.", "At a charge of −2 at least one starting structure didn't settle, or moved atoms too far out for this cell, and is left out. That near the conduction-band bottom, and at so high a charge, (−1/−2) may not lie in the gap at all, given the error of the correction for the cell's size."]}, "run_times": ["HSE06 single point, with a search for lower states, in our DFT code, 2 runs (54 atoms): 329 to 398 s each on 8 vCPUs (AMD EPYC).", "HSE06 relaxation, with a search for lower states, in our DFT code, 9 runs (54 atoms): 165 to 2,196 s each on 8 vCPUs (AMD EPYC, Intel Xeon).", "HSE06 band edges of the host in our DFT code (6 atoms): 7 s on 16 vCPUs (AMD EPYC).", "DD-RSH-CAM single point, with a search for lower states, in our DFT code (54 atoms): 2,139 s on 8 vCPUs (AMD EPYC).", "DD-RSH-CAM relaxation, with a search for lower states, in our DFT code, 10 runs (54 atoms): 234 to 5,339 s each on 8 vCPUs (AMD EPYC, Intel Xeon).", "DD-RSH-CAM band edges of the host in our DFT code (6 atoms): 8 s on 16 vCPUs (AMD EPYC).", "HSE06 single point of a reference in our DFT code, 2 runs (2 atoms): 10 to 11 s each on 8 vCPUs (AMD EPYC).", "r²SCAN single point, with a search for lower states, in our DFT code, 6 runs (54 atoms): 51 to 442 s each on 8 vCPUs (AMD EPYC, Intel Xeon).", "r²SCAN single point of a reference in our DFT code, 2 runs (2 atoms): 3 to 9 s each on 8 vCPUs (AMD EPYC).", "G₀W₀ of the host in our DFT code (6 atoms): 28 s on 16 vCPUs (Intel Xeon).", "G₀W₀ of a doped supercell in our DFT code, 3 runs (54 atoms): 120 to 181 s each on 16 vCPUs (Intel Xeon)."]}